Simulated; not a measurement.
{"formula": "ZrTeS4", "space_group": "C2/m", "property": "refractive index and optical absorption", "method": {"name": "r²SCAN+rVV10 by independent particles, moved to HSE06's gap, without excitons, local fields, phonons or spin–orbit coupling", "program": "dft", "known_error": "In our tests on 54 crystals with direct gaps over 1.2 eV, it missed the refractive index measured below the gap by 3% on average, while Abbe numbers were about a quarter too high, and absorption near the edge was often only half the measured."}, "notes": ["Local fields would lower the index and the absorption most for light polarised perpendicular to its layers. In our tests on four layered semiconductors, that index less the one within the layers was 0.2 to 0.6 too high, so a large birefringence may be half the real one, and a small one many times too small or of the wrong sign. If p, d or f levels of Te form a band edge, spin–orbit coupling mixes them, which can shrink the spread between polarisations.", "The onsets share the error of HSE06's gap. In our tests on 150 semiconductors to which it gave 1 to 4 eV, HSE06 missed the measured gap by 0.3 eV on average, and was up to about 1 eV too narrow in ionic ones.", "Coordinates of k are in the reciprocal axes of the conventional cell.", "The remaining notes are on the crystal's structure and ground state.", "Without spin–orbit coupling, a narrow gap in r²SCAN+rVV10 of a compound of Sb, Te, Hg or Tl can be too wide as well as too narrow."], "caution": "Some of these results are doubtful; see the notes after them.", "structure": {"cell": {"a": 13.362, "b": 3.725, "c": 6.569, "beta": 118.94}, "sites": [["Zr", "2a", 0, 0, 0], ["Te", "2d", 0, 0.5, 0.5], ["S", "4i", 0.1266, 0, 0.802], ["S", "4i", 0.378, 0, 0.7164]], "relaxed_in": "r²SCAN+rVV10", "starting_structure": "a calculated one from the Alexandria database"}, "values": {"refractive_index_at_long_wavelengths": 3.44, "electronic_permittivity": 12.0, "refractive_index_at_589_nm": 4.57, "refractive_index_at_589_nm_by_polarisation": {"nearly perpendicular to the bc plane": 3.29, "at 6° from c": 5.21, "along b": 5.21}, "birefringence_at_long_wavelengths": 1.006, "birefringence_at_589_nm": 1.92, "abbe_number": null, "onset_of_direct_absorption_at_1_per_μm_eV": 1.65, "onset_above_band_gap_eV": 0.24, "onset_of_direct_absorption_at_10_per_μm_eV": 1.86, "direct_absorption_at_589_nm_per_μm": 20, "efficiency_of_an_ideal_solar_cell_0.5_μm_thick_by_direct_absorption_percent": 26.8}, "ground_state": {"method": "r²SCAN+rVV10", "program": "dft", "energy_above_hull_meV_per_atom": 104, "magnetic_order": "none"}, "notes_on_the_results": {"notes": ["Every transition is moved up by 0.34 eV, which makes the least direct gap 1.41 eV, as in HSE06. That is also its band gap.", "The transition across r²SCAN+rVV10's least direct gap, at the zone-boundary point k = (0, 0, 0.5), is allowed: its Kane energy 2|p|²/m is 1.42 eV, as a mean over polarisations.", "Some polarisation reaches 1 per μm at 1.45 eV, and at 2.04 eV all of them do, a spread of 0.59 eV. The first polarisation lies at 18° from c and the last nearly perpendicular to the bc plane, 75° apart.", "Up to 8 eV, the mean ε₂, smoothed by 0.1 eV, has peaks of 17 at 2.4 eV and 15 at 4.0 eV.", "Light of 589 nm lies above the direct gap, so the index there is the real part of a complex one, which we haven't tested and which can change fast with the wavelength. The mean index doesn't rise from 656 nm to 486, where it is 4.54 and 3.97, so it has no Abbe number.", "The mean indices, the absorption, its onsets and the efficiency are from n and k averaged over the three principal polarisations, whose permittivities are the eigenvalues of the complex tensor. The electronic permittivity is the mean of those eigenvalues in the static limit, and so needn't be the mean index squared. At 589 nm the three polarisations have indices of 3.30, 5.21 and 5.21, and coefficients 4πk/λ of 1.4, 17 and 41 per μm. The onsets that are given for single polarisations are for linear ones, which needn't be these. Where the polarisations differ much, a real film or powder can be far from their mean, depending on its grains' size and orientation.", "Sunlight (AM1.5G) offers 32.7 mA/cm² above the band gap of 1.41 eV, of which a film 500 nm thick on a mirror, with no reflection at its front, absorbs 26.4. With only the radiative loss of a perfect absorber with that gap, a film's efficiency would be 26.8%.", "Spin–orbit coupling, which is left out, narrows the least direct gap by 0.12 eV, and may move the onsets by as much."]}, "run_times": {"this_property": ["HSE06 single point with band energies (6 atoms, 108 k-points, bands at 4 k-points): 7 s on 16 vCPUs (AMD EPYC).", "r²SCAN+rVV10 single point with independent-particle optics (6 atoms, 120 k-points, 60-point k-mesh for the optics, 58 bands, k·p interpolation between the k-points): 36 s on 4 vCPUs (Intel Xeon).", "r²SCAN+rVV10 single point with independent-particle optics (6 atoms, 120 k-points, 1 k-point for the optics, 15 empty bands): 22 s on 4 vCPUs (Intel Xeon).", "Together these used 5.7 vCPU-minutes."]}}